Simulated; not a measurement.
{"formula": "SrRu(BO3)2", "space_group": "R-3", "property": "a calculation that gave no result", "of": {"calculation": "magnetocrystalline anisotropy", "settings": {"functional": "r2SCAN", "self-consistent": false}}, "method": {"name": "magnetocrystalline anisotropy, for the crystal as relaxed in r²SCAN", "program": "dft"}, "notes": ["The remaining notes are on the crystal's structure and ground state.", "r²SCAN can choose the wrong magnetic order, or give one to a crystal that really has none."], "caution": "The crystal's structure or ground state is in some doubt; see the notes after the results.", "structure": {"cell": {"a": 4.891, "c": 16.62}, "sites": [["Sr", "3a", 0, 0, 0], ["Ru", "3b", 0, 0, 0.5], ["B", "6c", 0, 0, 0.2324], ["O", "18f", 0.0315, 0.4133, 0.9033]], "relaxed_in": "r²SCAN", "starting_structure": "a calculated one from the Open Quantum Materials Database"}, "ground_state": {"method": "r²SCAN", "program": "dft", "energy_above_hull_meV_per_atom": 71, "magnetic_order": "antiferromagnetic"}, "notes_on_the_results": {"notes": ["The anisotropy is not settled, since second variation couldn't be solved, and self-consistent runs alone aren't made for an order of so low a symmetry. The finest k-mesh has 84 points, with a smearing of 0.05 eV.", "The remaining notes are on the crystal's structure and ground state.", "In its magnetic order, a distortion strains the crystal by up to 2.2% and shifts atoms by up to 0.04 Å, which is averaged out in the structure that is given.", "Without a U, the gap in r²SCAN of a compound with moments on an open d shell can be several times too narrow.", "The ground state leaves out spin–orbit coupling, which is strong on Ru, and can change or remove the moments, and with them the order and any gap."]}, "run_times": {"this_calculation": ["r²SCAN single point with force-theorem magnetic anisotropy, stopped by an error (20 atoms, 84 k-points, spin-polarised): 51 s on 16 vCPUs (Intel Xeon).", "r²SCAN single point (20 atoms, 84 k-points, spin-polarised): 21 s on 16 vCPUs (AMD EPYC).", "pymatgen, Ewald sums of magnetic dipoles: 1 s on 4 vCPUs (AMD EPYC).", "Together these used 19 vCPU-minutes."]}}